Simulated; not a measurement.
{"molecule": "TiClI", "what": "The cross section and rate for the ionisation of chloroiodotitanium by electrons, with its polarisability, in the gas", "formula": "ClITi", "about": "Each species is calculated as one molecule in vacuum, in its lowest form found. Molecules are chosen to fill series, and some have never been made.", "series": ["The ions of MClI, in the gas", "The ions of TiClX, in the gas", "The ions of TiClₙI, in the gas", "The ions of TiCl₂₋ₙIₙ, in the gas"], "method": {"structure": "The lowest form found of the neutral, a triplet, from starts that the learned potential OrbMol-v2 proposed. It was relaxed in ωB97X-D3(BJ), in PySCF.", "cross_section": "The binary-encounter-Bethe (BEB) model of Kim and Rudd (Phys. Rev. A 50, 3954), a formula with no fitted constant, on the binding and kinetic energies of Hartree–Fock orbitals from PySCF 2.15.1. Those are in def2-TZVP. The level with the largest share (74%) of the orbital that ωB97X-D3(BJ)'s ion lacks is moved to ωB97M-V's vertical ionisation energy, as is any that lies above that, and the others keep Hartree–Fock's energies, which are often too deep. The rates depend strongly on those levels, so they're rougher than the peak. It's the total over all the ions that a collision gives, but leaves out excitation followed by autoionisation. Orbitals of like energies are listed together. Atoms beyond Ne have that basis uncontracted, and SBKJC core potentials, after Huo and Kim (Chem. Phys. Lett. 319, 576). Ionisation from those cores is left out.", "on_G₀W₀'s_levels": "The same sum, on ωB97X-D3(BJ)'s orbitals in that basis, with their binding energies from PySCF's G₀W₀ (density-fitted, by analytic continuation), and with no level moved. Each estimates a band of the photoelectron spectrum, without spin–orbit coupling, though beyond about 20 eV a real band often breaks up into satellites. Levels that DFT puts deeper than 40 eV only keep DFT's energies, and are marked so. A level's make-up is Löwdin's, in the free atoms' orbitals. Each spin has levels of its own, which only roughly stand for the ion's multiplets.", "dipole_and_polarisability": "ωB97M-V without its VV10 term, in PySCF, with all electrons in x2c-TZVPPall and diffuse functions. The polarisability is the electronic part alone, from the dipole in small static fields."}, "checks_against_measurements": ["On 1 measured peak cross section of a transition metal's compound, BEB on Hartree–Fock's levels is off by 0.30 Å² (2.0%), but that is too few to judge. BEB on G₀W₀'s levels is off by 9.7%.", "The rates, and the cross sections away from the peak, aren't checked.", "On 23 measured first photoelectron bands of transition metals' compounds (mostly closed shells), G₀W₀ is off by a mean of 0.25 eV (2.6%) and at most 0.7 eV, which passes the limit of 5% that was set beforehand. Their deeper levels aren't checked.", "On 16 measured polarisabilities (of hydrides, halides, three metallocenes and OsO4), ωB97M-V is off by a mean of 0.31 Å³ (3.6%), which passes the limit of 6% that was set beforehand, as do its trends. It had no case like this one, so this counts as unchecked."], "vertical_ionisation_energy_eV": {"ωB97M-V": 8.36, "PBE0-D3(BJ)": 8.2, "r²SCAN-D4": 8.05, "B2GP-PLYP-D3(BJ)": 8.18, "CCSD(T)": 8.23}, "Hartree–Fock_orbitals_[binding_eV,kinetic_eV,electrons]": [[10.3, 12.8, 3], [10.3, 15.6, 1], [10.3, 46.1, 1, "moved to the ionisation energy"], [11.2, 16.4, 1], [11.4, 31.1, 1], [12.5, 22.3, 4], [13.2, 105.3, 1], [13.6, 24.9, 1], [14.3, 43.6, 1], [23.9, 10.9, 2], [28.7, 15.6, 2], [48.3, 65.0, 3], [52.4, 65.2, 3], [78.7, 36.8, 1], [82.1, 36.9, 1]], "BEB_cross_section_Å²": {"10 eV": 0.133, "12 eV": 1.02, "15 eV": 3.19, "20 eV": 6.28, "30 eV": 9.67, "50 eV": 11.8, "70 eV": 11.9, "100 eV": 11.1, "200 eV": 8.44, "500 eV": 4.82, "1000 eV": 2.89}, "its_peak": {"eV": 61, "Å²": 11.9}, "BEB_rate_coefficient_for_Maxwellian_electrons_m³_per_s": {"kT = 2 eV": {"value": 5.4e-16, "with_the_methods'_highest_and_lowest_ionisation_energies": [5.4e-16, 5.7e-16]}, "kT = 3 eV": {"value": 4e-15, "with_the_methods'_highest_and_lowest_ionisation_energies": [4e-15, 4.1e-15]}, "kT = 5 eV": {"value": 2.3e-14, "with_the_methods'_highest_and_lowest_ionisation_energies": [2.3e-14, 2.3e-14]}, "kT = 10 eV": {"value": 1e-13, "with_the_methods'_highest_and_lowest_ionisation_energies": [1e-13, 1e-13]}}, "on_G₀W₀'s_levels": {"G₀W₀_levels_[binding_eV,kinetic_eV,electrons,make-up]": [[8.6, 66.2, 1, "57% Ti 3d, 30% Ti 4s"], [9.8, 104.4, 1, "93% Ti 3d"], [10.1, 13.9, 4, "92% I 5p"], [10.8, 17.7, 1, "80% I 5p"], [10.9, 20.1, 1, "73% I 5p, 20% Cl 3p"], [12.0, 23.4, 4, "92% Cl 3p"], [12.9, 25.9, 1, "76% Cl 3p"], [13.1, 34.7, 1, "65% Cl 3p"], [20.7, 11.2, 2, "92% I 5s"], [24.2, 15.7, 2, "91% Cl 3s"], [43.6, 64.7, 3, "99% Ti 3p", "DFT's"], [45.5, 65.0, 3, "100% Ti 3p", "DFT's"], [69.0, 36.6, 1, "99% Ti 3s", "DFT's"], [70.7, 36.8, 1, "99% Ti 3s", "DFT's"]], "BEB_cross_section_Å²": {"10 eV": 0.0891, "12 eV": 1.18, "15 eV": 3.67, "20 eV": 6.91, "30 eV": 10.6, "50 eV": 12.8, "70 eV": 12.9, "100 eV": 12.1, "200 eV": 9.14, "500 eV": 5.2, "1000 eV": 3.12}, "its_peak": {"eV": 60, "Å²": 13.0}, "BEB_rate_coefficient_for_Maxwellian_electrons_m³_per_s": {"kT = 2 eV": 6.1e-16, "kT = 3 eV": 4.5e-15, "kT = 5 eV": 2.6e-14, "kT = 10 eV": 1.1e-13}, "agreement": "Its first level, at 8.58 eV, is 2% above ωB97M-V's vertical ionisation energy without its spin–orbit shift. Its peak is 9% above that on Hartree–Fock's levels, and its rate at kT = 3 eV is 13% above theirs."}, "in_ωB97M-V": {"dipole_moment_D": 0.09, "mean_polarisability_Å³": 12.8}, "atoms_in_ωB97X-D3(BJ)_Å": "Ti 0.000 0.000 0.000; Cl -1.834 0.587 1.160; I 2.111 -0.644 -1.342", "run_times": ["ωB97X-D3(BJ) relaxations of a neutral species, with its vibrations, and its single points in four functionals and with spin–orbit coupling, and its ions at that structure, its Hartree–Fock orbitals and its dipole in small fields, in PySCF (3 atoms): 804 s on 4 vCPUs (AMD EPYC).", "ωB97X-D3(BJ) single points of a neutral and its cation, with the neutral's Hartree–Fock orbitals and G0W0 levels, in PySCF (3 atoms): 99 s on 4 vCPUs (Intel Xeon)."]}